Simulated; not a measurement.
{"formula": "La5Au3", "space_group": "C2/m", "property": "orbital make-up of the electronic states", "method": {"name": "r²SCAN, with Löwdin's projections of the states", "program": "our DFT code", "known_error": "In our tests on 61 crystals, our DFT code and VASP agreed within 0.05 eV on a centre and 1 point on a share nine times in ten, but another choice of orbitals often changes a share by 10 to 60% of itself, and typically moves a centre by 0.1 eV, or by 0.3 for an early metal's d and 0.7 for a metal's p."}, "notes": ["Our DFT code projects the states on free atoms' orbitals, made orthogonal by Löwdin's method, and our own script averages over energy, so counts and shares are approximate.", "A shell's centre is the mean energy of the middle 80% of its filled states, over all its element's atoms, and its marks are the means around their 10% and 90% points. Its count includes its share of the bonds, so a formally empty shell has one too.", "Energies are from the Fermi level, and states are counted down to −12 eV, or −17 for La 5d. A shell may have gaps between its marks, so its centre is a mean and needn't be a level. Weight in a distant band can pull a mark far out, and the centre too.", "Densities of states are of both spins, and are converged to about 5%, except beside narrow peaks and in dips. Those at the Fermi level are averaged over about 0.1 eV, so beside a steep edge they take in its tail.", "The rest of the states lies in shells that aren't named, such as most elements' outer s, or in no orbital, as between the atoms. Most metals' empty p shells aren't projected on, so their neighbours' counts and shares take in part of that weight.", "The d shell of La is wide enough to take in part of the neighbours' states, so its weight in the filled states and at the Fermi level can be too high.", "The f shell of La is empty in the free atom, so its count is mixed in from other states, and its weight in the filled states and at the Fermi level depends much on the projection.", "These states are calculated without spin–orbit coupling, which would split Au 5d."], "caution": "The crystal's structure or ground state is in some doubt; see the notes after the results.", "values": {"filled_shells": {"La 5d": {"electrons_per_atom": 2.3, "centre_eV": -1.61, "lower_mark_eV": -5.0, "upper_mark_eV": -0.2}, "La 4f": {"electrons_per_atom": 0.1, "centre_eV": -1.63, "lower_mark_eV": -5.0, "upper_mark_eV": -0.1}, "Au 5d": {"electrons_per_atom": 9.5, "centre_eV": -4.98, "lower_mark_eV": -5.3, "upper_mark_eV": -4.6}}, "states_at_the_fermi_level_per_eV_per_atom": 1.07, "mean_states_per_eV_per_atom_in_ranges_from_the_fermi_level": {"−1.5 to 0 eV": 0.86, "−0.3 to 0 eV": 1.14, "0 to 0.3 eV": 1.16, "0 to 1.5 eV": 1.37}, "shares_at_the_fermi_level_percent": {"La 5d": 71, "La 4f": 8, "Au 5d": 3, "the rest": 18}, "states_at_the_fermi_level_per_eV_per_atom_of_its_element": {"La 5d": 1.2, "La 4f": 0.14, "Au 5d": 0.081}}, "structure": {"cell": {"a": 6.775, "b": 17.295, "c": 8.485, "beta": 104.08}, "sites": [["La", "4i", 0.2484, 0, 0.4658], ["La", "8j", 0.1591, 0.3105, 0.6982], ["La", "8j", 0.2114, 0.1046, 0.8693], ["Au", "4g", 0, 0.2497, 0], ["Au", "4h", 0, 0.1571, 0.5], ["Au", "4i", 0.4064, 0, 0.1686]], "relaxed_in": "r²SCAN", "starting_structure": "a calculated one from the Alexandria database"}, "ground_state": {"method": "r²SCAN", "program": "our DFT code", "energy_above_hull_meV_per_atom": 49, "magnetic_order": "ferromagnetic", "kind_of_order_is_decided_in_this_method": false}, "notes_on_the_results": {"notes": ["Within 1.5 eV of the Fermi level the density of states, per eV and atom and averaged over about 0.1 eV, is highest (2.00) at the upper end of that range. Within 1.5 eV of the Fermi level it is lowest (0.60) at −1.25 eV.", "The remaining notes are on the crystal's structure and ground state.", "Another structure of this formula, one from Alexandria in space group P6_3/mcm, lies 8 meV per atom below the crystal.", "The magnetic order is undecided, since a rougher run with opposed spins, which are slight within the atomic spheres, ended near or below parallel spins and wasn't followed up. DFT often gives a metal weak moments that the real one lacks, so this one's may not be real."]}, "run_times": {"this_property": ["Our DFT code, r²SCAN single point with density of states, 2 runs (16 atoms, 180 k-points, 968-point k-mesh for the density of states, spin-polarised): 4.3 to 12 min each on 16 vCPUs."]}}